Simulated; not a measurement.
{"fragment": "MoO(CH3)Cl3", "formula": "MoCH3OCl3", "face": "Mo(110)", "about": "Part of a network of reactions for the thermal atomic layer deposition of Mo on itself. The slab was cut from the crystal at rev-vdW-DF2's lattice (a = 3.149 Å), and is 6.7 Å thick, with its lowest 50% of atoms held. In rev-vdW-DF2's tests of this slab with Cl, CO and an adatom, a finer k-mesh than the energies' moved an energy of adsorption by up to 0.03 eV (1.5%), a wider cell (where the site was the same) by 0.02 eV (0.8%), and more held layers by 0.02 eV (0.9%), where the percentages are of those energies' mean size. ", "method": "Plane-wave PAW DFT. rev-vdW-DF2 made the structures and vibrations, from starts that learned potentials proposed, and r²SCAN+rVV10, optB88-vdW and RPBE are single points on those structures. optB88-vdW is close kin to rev-vdW-DF2, so their agreement shows little, and RPBE has no dispersion, so it binds large fragments too weakly. A star marks what is adsorbed. Each fragment is alone in its cell on a clean face, where a film that grows is crowded and rough. Energies are electronic, with no zero-point energy unless they say so. The slab is Mo64, with its lowest 32 atoms held, in a cell of 1.12 nm² by 25 Å, with a dipole correction. Its k-mesh is 2×2 shifted for structures and 3×3 for energies, which are extrapolated from a Gaussian smearing of 0.2 eV. Each energy had a search for lower electronic states. rev-vdW-DF2's also tested for a magnet, and the other methods have spin only where it found one. Free molecules and solids were relaxed in rev-vdW-DF2 too, in cells and meshes of their own, and each method has one cutoff for them and the slab. Atoms count as bonded within 1.22 times the sum of their covalent radii plus 0.1 Å, and hollows of different stacking aren't told apart. Wavenumbers are with the slab held still, so by the reduced mass the stretch of a bond to one of its atoms is too low, by up to about half where that atom is much the lighter.", "search": "The learned potential PET-MAD relaxed 112 starts, which were made by docking it at random sites. It then tried 96 changes to the lowest. Another learned potential relaxed 144 more starts. DFT relaxed 6 of the proposed structures.", "known_errors": ["Against 9 binding energies of H, O and small molecules on Ru, Rh and Ir, derived from measurements, the mean absolute error was 0.33 eV (29% of the mean size) in rev-vdW-DF2, 0.49 (43%) in r²SCAN+rVV10, 0.33 (29%) in optB88-vdW and 0.29 (25%) in RPBE. In rev-vdW-DF2, all of them were too strong. RPBE's error is mostly that of NH₃ and two alkanes, which it binds too weakly or not at all. In rev-vdW-DF2, 7 differences between them of over 0.2 eV (0.61 on average) were 25% off, and 100% had the right sign. So rev-vdW-DF2 missed our pass mark (0.2 eV and 25%, with differences under 50% off and 85% right in sign). Trends between faces are barely tested. No measured case had a halogen, a precursor or a large ligand, or was on Mo or a compound.", "In all 26 whole reactions that were checked against tabulated enthalpies (of metal halides, carbonyls and RuO₄), all four methods put the way from the gaseous precursor to the film too far uphill, by a mean 1.6 to 1.9 eV a molecule (47% to 57% of the mean size). Their spread doesn't show this error, and how it's shared among the steps is unknown.", "A random 75 early fragments were searched again, about three times as hard and from another seed. In rev-vdW-DF2 that found a state over 0.1 eV lower (3% of a mean formation energy) in 6 of them, by at most 0.8 eV. The larger ones among them had had about 50 to 65 starts on PET-MAD, where later ones have 112."], "first_starts_that_became_something_else_on_PET-MAD": {"MoO(CH3)Cl* + 2 Cl*": 47, "MoO(CH3)Cl2* + Cl*": 41, "MoOCl2* + CH3* + Cl*": 4, "MoO(CH3)* + 3 Cl*": 4, "others": 9}, "outcome": "No minimum was found in which it stays whole. In rev-vdW-DF2 the lowest of its starts relaxed to MoOCl3* + CH3*.", "doubts": ["Some of these results are doubtful; see the notes after them."], "notes_on_the_results": {"doubts": ["It has a pose in rev-vdW-DF2 that counts as broken, though its Mo–Cl distance is only 3.26 Å, so whether it stays whole depends on where a bond is taken to end."]}, "run_times": ["a search for a fragment's poses with the learned potential PET-MAD (73 atoms): 565 s on 16 vCPUs (Intel Xeon).", "relaxations with a learned potential, and not DFT (73 atoms): 23 s on one shared H100.", "rev-vdW-DF2 relaxation of a slab, 7 runs (64 to 73 atoms): 29 to 908 s each on 16 vCPUs (AMD EPYC, Intel Xeon).", "rev-vdW-DF2 single point on a slab, with a search for lower electronic states, 2 runs (64 atoms): 20 to 281 s each on 16 vCPUs (AMD EPYC).", "r²SCAN+rVV10 single point on a slab, with a search for lower electronic states (64 atoms): 166 s on 16 vCPUs (AMD EPYC).", "optB88-vdW single point on a slab, with a search for lower electronic states (64 atoms): 41 s on 16 vCPUs (AMD EPYC).", "RPBE single point on a slab, with a search for lower electronic states (64 atoms): 45 s on 16 vCPUs (AMD EPYC)."]}